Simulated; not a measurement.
{"formula": "HfPt6Cu", "space_group": "P4/mmm", "property": "electric field gradients and quadrupole couplings", "method": {"name": "r²SCAN", "program": "dft", "known_error": "These runs use's own PAW data, which differ from the ground state's."}, "notes": ["The gradients are for atoms at rest. Vzz is the tensor's principal value of largest size. A coupling is the size of eQVzz/h, for the isotope's tabulated quadrupole moment Q (Stone, IAEA, INDC(NDS)-0833, 2021). A site's number counts its element's sites in the structure's order.", "Spin–orbit coupling is left out, which can move the gradients at and beside Hf and Pt. In our tests it moved some heavy elements' by next to nothing, and Bi's in Bi₂Se₃ by over half."], "caution": "Some of these results are doubtful; see the notes after them.", "structure": {"cell": {"a": 3.951, "c": 7.818}, "sites": [["Hf", "1a", 0, 0, 0], ["Pt", "1c", 0.5, 0.5, 0], ["Pt", "1d", 0.5, 0.5, 0.5], ["Pt", "4i", 0, 0.5, 0.2557], ["Cu", "1b", 0, 0, 0.5]], "relaxed_in": "r²SCAN", "starting_structure": "a calculated one from the Alexandria database"}, "values": {"sites": {"Hf": {"Vzz_1e21_V_per_m2": -3.39, "asymmetry": 0.0, "isotope": "177Hf", "quadrupole_coupling_size_MHz": 276, "highest_NQR_line_MHz": 59.1}, "Pt1": {"Vzz_1e21_V_per_m2": -12.4, "asymmetry": 0.0, "Vzz_axis": "along c"}, "Pt2": {"Vzz_1e21_V_per_m2": -0.77, "asymmetry": 0.0, "Vzz_axis": "along c"}, "Pt3": {"Vzz_1e21_V_per_m2": -3.52, "asymmetry": 0.81, "Vzz_axis": "at right angles to c"}, "Cu": {"Vzz_1e21_V_per_m2": 1.33, "asymmetry": 0.0, "isotope": "63Cu", "quadrupole_coupling_size_MHz": 7.07, "highest_NQR_line_MHz": 3.54}}}, "ground_state": {"method": "r²SCAN", "program": "dft", "energy_above_hull_meV_per_atom": 0, "magnetic_order": "none"}, "notes_on_the_results": {"notes": ["At Pt2, a coarser mesh of k-points changes the gradient by 9%.", "By Löwdin's projections in the DFT code, Pt1's d orbitals hold 8.94 electrons, and dxy + dx²−y² − (dxz + dyz)/2 − dz² is +0.01, with z along the axis of Vzz; Pt2's d orbitals hold 8.98 electrons, and dxy + dx²−y² − (dxz + dyz)/2 − dz² is +0.09, with z along the axis of Vzz; Pt3's d orbitals hold 8.97 electrons, and dxy + dx²−y² − (dxz + dyz)/2 − dz² is +0.07, with z along the axis of Vzz. These counts move charge from anions to cations, so they compare only between sites with like neighbours, and to about 0.03 electron. A positive imbalance makes Vzz more positive, but uneven p orbitals, which aren't counted, often outweigh it.", "The gradient at Pt1, Pt2 and Pt3 is what is left of large parts that cancel.", "At Hf and Cu, a coarser mesh of k-points may change the gradient by up to a quarter, or by 0.04 × 10²¹ V/m² where it is small.", "We haven't compared a gradient at Pt1, Pt2 and Pt3 with measurement, so the known error doesn't cover it.", "Where the asymmetry is near 1, Vzz's sign and axis say little."]}, "run_times": {"this_property": ["r²SCAN single point with electric field gradients (8 atoms, 3,150 k-points): 1.8 min on 4 vCPUs (Intel Xeon).", "r²SCAN single point with electric field gradients on a coarser k-mesh as a check (8 atoms, 1,536 k-points): 58 s on 4 vCPUs (Intel Xeon).", "r²SCAN single point (8 atoms, 810 k-points): 31 s on 4 vCPUs (AMD EPYC).", "Together these used 13 vCPU-minutes."]}}